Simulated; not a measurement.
{"formula": "VFe2Ir", "space_group": "P4/mmm", "property": "band gap", "method": {"name": "HSE06, without phonons or spin–orbit coupling", "program": "dft", "known_error": "In our tests HSE06 closed several narrow gaps, of up to 0.3 eV, and an optical one of 0.75 eV. A zero can also be false where the real crystal has a lower symmetry."}, "notes": ["The remaining notes are on the crystal's structure and ground state.", "r²SCAN puts the magnetic metals Cr, Fe and Co too low in energy beside many of their compounds, so one that has been made can seem unstable, most of all where that element is among its competing phases.", "r²SCAN can give a metal moments that are too large, or that the real one lacks, and can choose the wrong order."], "structure": {"cell": {"a": 3.707, "c": 3.738}, "sites": [["V", "1a", 0, 0, 0], ["Fe", "2e", 0, 0.5, 0.5], ["Ir", "1c", 0.5, 0.5, 0]], "relaxed_in": "r²SCAN", "starting_structure": "a calculated one from the Alexandria database"}, "values": {"band_gap_eV": 0.0}, "ground_state": {"method": "r²SCAN", "program": "dft", "energy_above_hull_meV_per_atom": 76, "band_gap_eV": 0.0, "band_gap_with_spin_orbit_eV": 0.0, "magnetic_order": "ferrimagnetic"}, "notes_on_the_results": {"notes": ["Neither spin has a gap at the Fermi level in HSE06."]}, "run_times": {"this_property": ["HSE06 single point with band energies (4 atoms, 250 k-points, bands at 8 k-points, spin-polarised): 19 s on 16 vCPUs (AMD EPYC).", "HSE06 single point (4 atoms, 250 k-points, spin-polarised): 16 s on 16 vCPUs (AMD EPYC).", "Together these used 9.3 vCPU-minutes."]}}